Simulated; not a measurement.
{"formula": "Ca4AsPO", "space_group": "I4mm", "property": "point defect", "of": {"defect": "Se on As's site"}, "method": {"name": "r²SCAN supercell at one k-point, searched from several starting structures in PBEsol, corrected for its size, and set against HSE06's band edges", "program": "VASP 6.6.1, with our DFT code for the band edges and the permittivity, and pydefect 0.10.1 for the correction"}, "notes": ["Charges from +1 to −1 were calculated, in a supercell of 49 atoms whose images lie 10.1 Å apart. There, at one mean-value k-point, away from Γ, VASP relaxed ten defect structures with PBEsol, and then, with r²SCAN, the best at each charge that the defect held. A relaxation stops, often at its first step in the second functional, once it is predicted to gain under 4 meV more in the first or 8 meV in the second, and that gain is counted. One that runs out of steps may have up to 50 meV left. The size correction (after Kumagai and Oba) uses a static permittivity of 21 to 24 by axis.", "Only the nearest neighbours are listed, so longer bonds may be left out.", "The remaining notes are on the crystal's structure and ground state.", "The gap in r²SCAN is typically 20 to 30% too narrow, by our tests."], "caution": "Some of these results are doubtful; see the notes after them.", "values": {"host_band_gap_eV": 2.03, "stable_charges": [1, 0], "transition_levels": [{"charges": "+1/0", "above_valence_band_eV": 2.02, "below_conduction_band_eV": 0.01, "kind": "shallow donor"}], "formation_energy_with_fermi_level_at_valence_band_top_eV": {"+1": -1.28, "0": 0.74}, "formation_energy_with_fermi_level_in_mid_gap_eV": -0.26, "growth_for_these_energies": {"favours_the_defect": "most", "chemical_potentials_from_elements_at_0_K_eV": {"Se": -4.65, "As": -3.62}, "in_equilibrium_with": ["elemental Ca", "solid Ca₄As₂O from the Materials Project", "solid CaO from the Materials Project", "solid CaSe from the Materials Project"]}}, "structure": {"cell": {"a": 4.508, "c": 15.245}, "sites": [["Ca", "2a", 0, 0, 0], ["Ca", "2a", 0, 0, 0.3455], ["Ca", "4b", 0, 0.5, 0.1679], ["As", "2a", 0, 0, 0.8071], ["P", "2a", 0, 0, 0.5342], ["O", "2a", 0, 0, 0.164]], "relaxed_in": "r²SCAN", "starting_structure": "a calculated one from the Alexandria database"}, "ground_state": {"method": "r²SCAN", "program": "our DFT code", "energy_above_hull_meV_per_atom": 1, "magnetic_order": "none"}, "notes_on_the_results": {"notes": ["Aligned by the mean electrostatic potential, HSE06's valence-band top lies 0.26 eV below r²SCAN's, and its conduction-band bottom 0.14 eV above r²SCAN's, whose gap is 1.63 eV with the supercell's settings. Unless it is said below, a deep level stays put while those edges move, so its depth changes by that edge's shift.", "The level (+1/0) is shallow: no deeper state of its electron was found by a search that began in PBEsol, and a hydrogen-like model with a calculated band mass of 0.32 free-electron masses binds it by under 0.01 eV.", "At a charge of +1, it has 9 Ca at 2.98 to 3.36 Å, where As had 9 Ca at 2.94 to 3.24 Å.", "At a charge of −1 the extra electrons spread widely from each of the search's usual starting structures that settled in PBEsol, whose conduction band lies too low. So four distorted starting structures were relaxed again at a k-point where that band lies 0.49 eV higher. None gave a settled structure with those electrons localised in the gap. A DX centre isn't ruled out.", "O₂ is taken as no richer than at 1000 K and 1 bar, and all else is at 0 K. With the Fermi level less than 1.28 eV above the valence-band top its energy is below zero, so it would form until it had pushed the Fermi level back."], "on_the_method": {"known_error": "Twenty donors' levels were 0.15 eV from measured ones on average, but the seven deeper than 0.1 eV were 0.4 off and the worst 1.4; formation energies were 0.5 eV off for Schottky and Frenkel pairs, nearly all in halides, and a like calculation of neutral oxygen vacancies was 0.8 eV off."}}, "run_times": {"this_property": ["Our DFT code, r²SCAN single point (7 atoms, 75 k-points): 5 s on 4 vCPUs (Intel Xeon).", "Our DFT code, HSE06 single point with band energies (7 atoms, 75 k-points, bands at 1 k-point): 16 s on 16 vCPUs (AMD EPYC).", "Our DFT code, r²SCAN single point with band energies (7 atoms, 147 k-points, bands at 4 k-points): 6 s on 4 vCPUs (Intel Xeon).", "Our DFT code, r²SCAN DFPT Γ-point phonons, permittivity and Born charges with their ground state (7 atoms, 100 k-points, 600-point k-mesh for the density and further k-points of its own for the field's response): 45 s on 16 vCPUs (Intel Xeon).", "pydefect, finite-size charge corrections, 9 runs: 2 to 4 s each on 4 vCPUs, summing to 25 s.", "Its runs, timed or not, include those on the perfect crystal, and any on an element, but not those behind its hull of competing phases."]}}